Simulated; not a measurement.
{"material": "amorphous SiO₂/largely crystalline HfO₂ with an oxide layer of 75% Sn and 25% Ca", "family": "dipole layers between amorphous silica and largely crystalline hafnia", "design": {"dopant": "Ca", "codopant": "Sn", "share": 75}, "added_cations_1e14_per_cm2": {"Ca": 1.81, "Sn": 5.44}, "method": "Learned potentials made this structure. NEP89 quenched the two films, and PET-MAD relaxed them, and then, with every mass set to 25 u, melted the middle of the stack at 5000 K, held it at 3200 K for 4.5 ps, cooled it to 1400 K in 9 ps and then to 100 K, and relaxed it. r²SCAN at 500 eV (PAW, Γ point, dipole correction) then relaxed it for up to 12 steps, towards 0.12 eV/Å. Atoms tagged 0 stayed where the potentials put them, and those tagged 2 moved as one body. The undoped stacks' and crystalline oxides' values were calculated beforehand in the DFT code, with the same PAW files. A threshold shift is the vacuum step of a blank, which is the same stack with a layer of HfO₂, less this stack's.", "check_against_measurements": "This method missed its check: for six elements, differences between mean shifts were 0.32 V off, where 0.25 was allowed and predicting no change gives 0.44. That supports a large change's direction, and not its size. The other quantities are unchecked. No measured shift was compared for Ca. No measured shift was compared for Sn.", "limits": "There is no silicon channel, gate metal or fixed charge, and the layer was put at the interface by hand. The potentials have no explicit long-range electrostatics. PET-MAD's energies favour large dipoles more than r²SCAN's do, so it probably exaggerates differences between layers. The slab's free faces can set its gap. The melt's height is fixed by an assumed volume for each oxide, which the added thickness mostly repeats.", "note": "This is one small glass. Its step scatters from glass to glass by 0.6 to 1.2 V, depending on the layer, so only the mean of many is a prediction. A state's shares are as the DFT code divides it among the atoms, and another division would give other shares.", "zero_of_the_shifts": "The blank only adds HfO₂ to HfO₂, which should shift nothing, yet its vacuum step lies 0.26 ± 0.05 V from that of the stack with no layer, for an unknown cause. So the zero of these shifts is unsure by about that much, and those from the blank were mostly more negative than the measured ones. This layer's mean shift is negative from the blank and positive from the stack with no layer, so the calculation doesn't show which way it moves a threshold.", "threshold_shift_of_all_cells_V": {"mean": -0.205, "standard_error": 0.081, "cells": 120, "mean_from_the_stack_with_no_layer": 0.043}, "r2SCAN": {"vacuum_step_hafnia_less_silica_eV": -1.139, "slab_gap_eV": 2.737, "highest_filled_state_shares": {"O": 0.92, "Si": 0.0, "Hf": 0.06, "Sn": 0.0, "Ca": 0.01}, "lowest_empty_state_shares": {"O": 0.58, "Si": 0.06, "Hf": 0.02, "Sn": 0.35, "Ca": 0.0}, "threshold_shift_V": -0.501, "largest_force_left_eV_per_angstrom": 0.063, "dopants": {"Ca": {"effective_coordination_number": 4.79, "oxygen_bond_angstrom": 2.367, "share_of_its_oxygens_on_Si": 0.18, "share_of_its_oxygens_on_Hf": 0.82}, "Sn": {"effective_coordination_number": 5.29, "oxygen_bond_angstrom": 2.063, "share_of_its_oxygens_on_Si": 0.38, "share_of_its_oxygens_on_Hf": 0.66}}, "Si_O_Si_bridges": 42, "oxygens_on_one_Si": 12, "O_O_bonds": 0}, "HSE06_on_that_structure": {"vacuum_step_hafnia_less_silica_eV": -1.218, "slab_gap_eV": 3.813}, "structure_from_the_learned_potentials": {"cell_angstrom": [10.5, 10.5, 29.0], "elements": "O O Si O Si O Si O O O O Si O Si O O Si O O O O O O Si O O O O Si O O O Si Si Si O O Si O O Si O Si O O Si Si O O Si O Si Si O Si Si O O O O O O O O O O O Si O O Si Si O O Hf Hf O O O Hf Hf O O O O Hf Hf O Hf O Hf Hf O O O O O O O Hf Hf O O O O O O O O O Hf Hf O O O Hf Hf O O Hf O Hf O O O O Hf O Hf Hf O Hf Hf O O O O O Hf O Hf O O O Sn O O O Ca O O O Sn O Sn Ca Sn Sn O O O O O Sn O O", "tags": "0000110011101101010100000011000010000101101100111010111101000110010010101112212211121221222121112122111121111221121212222122211122211222121212211111111111111111111111", "positions_angstrom": [[2.664, 7.051, 7.429], [5.564, 3.476, 7.9], [6.219, 0.589, 6.93], [2.446, 10.055, 8.84], [6.075, 3.733, 10.952], [5.898, 0.853, 10.554], [6.163, 3.412, 6.4], [1.375, 8.033, 5.396], [5.359, 7.679, 12.094], [6.89, 7.031, 10.006], [5.016, 6.732, 14.645], [8.824, 4.387, 7.218], [5.919, 5.25, 11.397], [3.16, 9.742, 13.858], [7.292, 1.156, 8.042], [9.929, 3.812, 12.068], [5.41, 6.345, 5.906], [4.239, 6.888, 9.857], [6.736, 7.254, 5.597], [0.136, 10.115, 10.145], [0.376, 8.959, 7.648], [8.032, 5.595, 7.898], [9.531, 3.603, 8.458], [0.558, 3.048, 8.48], [3.46, 4.846, 8.479], [6.916, 9.828, 6.196], [6.597, 2.9, 12.291], [7.149, 3.145, 9.879], [0.179, 8.973, 6.049], [4.008, 6.889, 5.212], [3.392, 2.081, 8.5], [5.607, 4.732, 5.582], [0.901, 3.895, 11.272], [7.649, 8.38, 6.388], [3.836, 6.4, 8.356], [9.908, 4.815, 6.077], [5.872, 1.86, 5.933], [8.102, 9.597, 13.392], [5.21, 6.528, 7.505], [1.295, 7.877, 9.959], [9.492, 0.081, 11.156], [7.77, 8.082, 7.998], [5.556, 6.736, 10.818], [9.447, 6.841, 9.837], [9.162, 8.438, 5.75], [3.307, 0.58, 7.878], [8.092, 6.843, 8.965], [8.668, 9.36, 11.88], [9.873, 1.077, 12.397], [0.934, 4.253, 5.972], [9.2, 9.525, 14.573], [4.21, 3.451, 8.764], [7.131, 1.503, 9.644], [2.752, 0.121, 15.187], [1.059, 9.242, 9.114], [5.511, 7.883, 13.711], [0.987, 2.714, 5.35], [4.61, 3.357, 10.357], [1.383, 4.032, 7.501], [1.86, 5.415, 5.339], [4.829, 0.07, 7.626], [1.048, 2.892, 10.002], [8.503, 1.016, 10.296], [2.594, 0.757, 6.423], [7.766, 3.491, 6.418], [1.61, 5.584, 14.373], [0.278, 0.039, 5.543], [2.464, 6.873, 5.809], [4.703, 2.349, 13.887], [0.528, 1.597, 7.732], [0.302, 6.854, 10.783], [1.073, 1.298, 6.202], [9.662, 5.623, 17.884], [4.805, 5.262, 17.948], [6.041, 7.002, 18.379], [2.543, 8.742, 23.367], [1.072, 8.746, 21.973], [2.369, 6.853, 19.703], [9.043, 8.754, 21.766], [2.545, 1.741, 23.366], [9.118, 8.944, 19.596], [10.326, 10.485, 20.186], [2.042, 5.35, 17.767], [1.397, 10.494, 23.788], [10.368, 3.577, 20.135], [2.544, 5.239, 23.364], [10.46, 3.492, 22.251], [7.202, 3.906, 16.75], [7.797, 5.244, 23.351], [3.842, 6.991, 23.737], [5.207, 6.993, 22.261], [3.889, 1.721, 19.637], [3.84, 10.492, 23.742], [7.115, 5.515, 19.254], [9.999, 7.025, 20.017], [5.034, 3.605, 20.112], [9.044, 1.743, 21.769], [4.74, 9.318, 13.957], [1.075, 5.241, 21.968], [5.204, 10.493, 22.264], [0.851, 7.032, 18.082], [7.321, 6.729, 16.725], [5.057, 10.412, 20.162], [0.016, 4.153, 16.111], [3.789, 8.747, 21.781], [8.041, 3.169, 19.322], [7.207, 8.415, 19.242], [2.649, 3.272, 19.142], [8.078, 0.321, 19.112], [6.319, 8.744, 21.968], [5.208, 3.492, 22.261], [1.409, 3.425, 17.394], [8.797, 3.741, 14.321], [6.321, 1.741, 21.974], [9.602, 8.564, 17.645], [10.462, 6.993, 22.25], [3.334, 8.762, 19.615], [9.094, 6.996, 23.719], [6.651, 10.491, 23.786], [7.796, 8.744, 23.353], [9.047, 5.245, 21.766], [8.645, 5.069, 16.138], [1.397, 3.493, 23.788], [9.092, 10.496, 23.729], [3.793, 1.74, 21.78], [2.867, 0.269, 18.892], [8.307, 8.395, 16.095], [1.304, 7.757, 16.222], [7.798, 1.742, 23.357], [10.459, 10.496, 22.254], [3.841, 3.488, 23.737], [0.415, 3.994, 14.064], [9.5, 1.753, 19.517], [6.321, 5.244, 21.967], [6.652, 3.496, 23.782], [1.399, 6.99, 23.782], [4.722, 8.66, 18.138], [9.092, 3.494, 23.722], [9.004, 5.074, 19.686], [3.793, 5.239, 21.78], [3.488, 5.213, 19.536], [1.075, 1.744, 21.972], [6.653, 6.995, 23.78], [3.364, 0.431, 12.682], [0.708, 7.361, 14.282], [4.86, 6.911, 20.113], [1.494, 8.796, 18.732], [7.254, 0.567, 13.307], [1.346, 10.237, 17.107], [6.96, 9.676, 16.709], [2.127, 8.582, 13.548], [0.04, 7.148, 12.345], [6.243, 10.244, 18.464], [0.267, 1.811, 17.942], [5.366, 1.064, 12.519], [3.523, 5.548, 15.758], [8.512, 2.465, 12.837], [2.853, 2.01, 14.391], [1.876, 3.593, 12.514], [0.998, 5.383, 10.633], [7.092, 8.394, 13.929], [9.398, 6.742, 15.084], [5.456, 1.73, 18.274], [6.289, 3.669, 18.462], [0.922, 2.163, 14.54], [2.87, 3.195, 16.077]]}, "structure_after_r2SCAN": {"cell_angstrom": [10.5, 10.5, 29.0], "elements": "O O Si O Si O Si O O O O Si O Si O O Si O O O O O O Si O O O O Si O O O Si Si Si O O Si O O Si O Si O O Si Si O O Si O Si Si O Si Si O O O O O O O O O O O Si O O Si Si O O Hf Hf O O O Hf Hf O O O O Hf Hf O Hf O Hf Hf O O O O O O O Hf Hf O O O O O O O O O Hf Hf O O O Hf Hf O O Hf O Hf O O O O Hf O Hf Hf O Hf Hf O O O O O Hf O Hf O O O Sn O O O Ca O O O Sn O Sn Ca Sn Sn O O O O O Sn O O", "tags": "0000110011101101010100000011000010000101101100111010111101000110010010101112212211121221222121112122111121111221121212222122211122211222121212211111111111111111111111", "positions_angstrom": [[2.664, 7.051, 7.429], [5.564, 3.476, 7.9], [6.219, 0.589, 6.93], [2.446, 10.055, 8.84], [6.071, 3.796, 10.937], [6.017, 0.893, 10.533], [6.163, 3.412, 6.4], [1.375, 8.033, 5.396], [5.401, 7.801, 11.972], [6.954, 6.957, 10.016], [4.909, 7.244, 14.591], [8.824, 4.387, 7.218], [5.816, 5.295, 11.412], [3.107, 9.98, 13.495], [7.292, 1.156, 8.042], [10.047, 3.844, 11.97], [5.41, 6.345, 5.906], [4.253, 6.933, 9.827], [6.736, 7.254, 5.597], [0.144, 10.148, 10.046], [0.376, 8.959, 7.648], [8.032, 5.595, 7.898], [9.531, 3.603, 8.458], [0.558, 3.048, 8.48], [3.46, 4.846, 8.479], [6.916, 9.828, 6.196], [6.678, 2.995, 12.239], [7.132, 3.262, 9.82], [0.179, 8.973, 6.049], [4.008, 6.889, 5.212], [3.392, 2.081, 8.5], [5.607, 4.732, 5.582], [1.02, 3.925, 11.221], [7.649, 8.38, 6.388], [3.836, 6.4, 8.356], [9.908, 4.815, 6.077], [5.872, 1.86, 5.933], [8.182, 9.764, 13.172], [5.21, 6.528, 7.505], [1.362, 7.884, 9.88], [9.527, 0.208, 11.014], [7.77, 8.082, 7.998], [5.57, 6.769, 10.776], [9.531, 6.798, 9.701], [9.162, 8.438, 5.75], [3.307, 0.58, 7.878], [8.121, 6.835, 8.94], [8.587, 9.512, 11.622], [9.944, 1.104, 12.308], [0.934, 4.253, 5.972], [9.365, 9.596, 14.258], [4.21, 3.451, 8.764], [7.181, 1.618, 9.608], [2.73, 0.307, 14.845], [1.078, 9.25, 9.079], [5.528, 8.203, 13.532], [0.987, 2.714, 5.35], [4.617, 3.35, 10.353], [1.383, 4.032, 7.501], [1.86, 5.415, 5.339], [4.829, 0.07, 7.626], [1.127, 2.911, 9.97], [8.629, 1.284, 10.214], [2.594, 0.757, 6.423], [7.766, 3.491, 6.418], [1.571, 5.771, 14.051], [0.278, 0.039, 5.543], [2.464, 6.873, 5.809], [4.698, 2.41, 13.751], [0.528, 1.597, 7.732], [0.354, 6.872, 10.663], [1.073, 1.298, 6.202], [9.616, 5.987, 17.513], [4.763, 5.556, 17.535], [6.01, 7.258, 17.934], [2.591, 9.024, 22.934], [1.121, 9.026, 21.54], [2.397, 7.136, 19.347], [9.092, 9.035, 21.333], [2.593, 2.022, 22.933], [9.108, 9.224, 19.214], [10.351, 10.75, 19.756], [2.014, 5.578, 17.454], [1.446, 10.775, 23.355], [10.39, 3.859, 19.68], [2.592, 5.52, 22.931], [10.509, 3.773, 21.818], [7.066, 4.184, 16.28], [7.846, 5.525, 22.918], [3.89, 7.272, 23.304], [5.255, 7.274, 21.828], [3.943, 1.97, 19.224], [3.889, 10.773, 23.309], [7.104, 5.772, 18.823], [10.048, 7.309, 19.624], [5.081, 3.872, 19.681], [9.092, 2.024, 21.336], [4.794, 9.714, 13.497], [1.124, 5.522, 21.535], [5.253, 10.774, 21.831], [0.876, 7.294, 17.766], [7.31, 6.982, 16.34], [5.112, 10.68, 19.729], [-0.048, 4.36, 15.944], [3.838, 9.028, 21.348], [8.078, 3.452, 18.823], [7.229, 8.67, 18.765], [2.696, 3.52, 18.782], [8.075, 0.584, 18.737], [6.367, 9.025, 21.535], [5.256, 3.773, 21.828], [1.44, 3.621, 17.106], [8.798, 3.921, 14.118], [6.37, 2.022, 21.541], [9.689, 8.857, 17.294], [10.511, 7.274, 21.817], [3.39, 9.046, 19.19], [9.142, 7.277, 23.286], [6.699, 10.772, 23.353], [7.844, 9.025, 22.92], [9.095, 5.526, 21.333], [8.598, 5.319, 15.812], [1.445, 3.774, 23.355], [9.141, 10.777, 23.296], [3.842, 2.021, 21.347], [2.895, 0.559, 18.478], [8.368, 8.603, 15.801], [1.338, 7.948, 15.871], [7.847, 2.023, 22.924], [10.507, 10.777, 21.821], [3.89, 3.769, 23.304], [0.406, 4.138, 13.989], [9.512, 2.017, 19.108], [6.37, 5.525, 21.534], [6.7, 3.777, 23.349], [1.448, 7.271, 23.349], [4.754, 8.954, 17.685], [9.14, 3.776, 23.289], [8.992, 5.355, 19.275], [3.841, 5.52, 21.348], [3.491, 5.491, 19.15], [1.123, 2.025, 21.539], [6.701, 7.276, 23.348], [3.238, 0.699, 12.362], [0.705, 7.564, 13.991], [4.885, 7.207, 19.682], [1.589, 9.062, 18.297], [7.373, 0.737, 13.216], [1.3, 10.496, 16.691], [7.042, 9.972, 16.269], [2.205, 8.713, 13.213], [-0.031, 7.322, 12.144], [6.272, 10.512, 18.003], [0.297, 2.007, 17.568], [5.402, 1.127, 12.451], [3.432, 5.832, 15.445], [8.594, 2.523, 12.73], [2.755, 2.211, 13.964], [2.026, 3.602, 12.45], [1.123, 5.43, 10.64], [7.119, 8.631, 13.736], [9.386, 6.92, 14.761], [5.49, 1.982, 17.837], [6.287, 3.932, 18.029], [0.816, 2.264, 14.392], [2.752, 3.502, 15.628]]}, "run_times": ["melt and quench of 2 cells with the learned potential PET-MAD, 64 runs (166 atoms): 2,030 to 5,473 s each on 4 vCPUs (AMD EPYC, Intel Xeon).", "r²SCAN relaxation, 126 runs (166 atoms): 122 to 878 s each on 16 vCPUs (AMD EPYC, Intel Xeon).", "HSE06 single point, 4 runs (166 atoms): 543 to 712 s each on 16 vCPUs (AMD EPYC, Intel Xeon)."]}